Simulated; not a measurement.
{"formula": "Cu2CoGa", "space_group": "F-43m", "property": "magnetic ground state among collinear orders", "method": {"name": "r²SCAN", "program": "dft", "known_error": "On metals of V to Ni other than oxides and halides in our tests, it told rightly whether a magnet has a net moment or is an antiferromagnet in 82 of 96, made strong magnets' net moments 14% too large on average, and gave moments to 13 of 22 that have no magnetic order. Its competing phases and elements may have used any of our builds. Put on one zero, their energies agreed within 0.13 meV per atom in nine of ten, but about one magnetic run in fifty ended in another state."}, "notes": ["The moments are spins alone, and a site's is that within a sphere whose radius is about 0.4 of its atom's shortest bond.", "r²SCAN puts the magnetic metals Cr, Fe and Co too low in energy beside many of their compounds, so one that has been made can seem unstable, most of all where that element is among its competing phases.", "Plain r²SCAN's moments in the antiferromagnetic metals that we tested were about right where the measured ones are large, but 1 to 2 μB too high where those are about 2 μB or less. Plain r²SCAN also gives moments, small or large, to many metals that have no magnetic order."], "caution": "Some of these results are doubtful; see the notes after them.", "structure": {"cell": {"a": 5.765}, "sites": [["Cu", "4a", 0, 0, 0], ["Cu", "4c", 0.25, 0.25, 0.25], ["Co", "4b", 0.5, 0.5, 0.5], ["Ga", "4d", 0.75, 0.75, 0.75]], "relaxed_in": "r²SCAN", "starting_structure": "a calculated one from the Open Quantum Materials Database"}, "values": {"magnetic_order": "antiferromagnetic", "kind_of_order_is_decided_in_this_method": true, "net_moment_μB_per_formula_unit": 0.0, "site_moments_μB": {"Co": [1.57, -1.57]}, "list_of_orders": [{"order": "the ground state's order (spins opposed in 2/3 of the Co–Co pairs at 4.08 Å and none at 5.76 Å)", "energy_meV_per_magnetic_atom": -81}, {"order": "spins opposed in 2/3 of the Co–Co pairs at 4.08 Å and 1/3 at 5.76 Å", "energy_meV_per_magnetic_atom": -62}, {"order": "parallel spins", "energy_meV_per_magnetic_atom": 0}, {"order": "spins opposed in half of the Co–Co pairs at 4.08 Å and all at 5.76 Å", "energy_meV_per_magnetic_atom": 49}]}, "ground_state": {"method": "r²SCAN", "program": "dft", "energy_above_hull_meV_per_atom": 61}, "notes_on_the_results": {"notes": ["By their coarse meshes of k-points, the list's energies can be several meV off.", "Spins are opposed in 2/3 of the Co–Co pairs at 4.08 Å and in none at 5.76 Å. The spins form alternating (100) layers, 2.9 Å apart.", "This is the lowest state found from five collinear starts. The list's distances and energies, per Co, are from rougher runs with fewer k-points, on the structure relaxed from parallel spins. With the full k-points, and relaxed only where that promised a gain, this state lies 73 meV per Co below parallel spins. Relaxing this order promised next to no gain, so its structure is the one to which the parallel start relaxed. The list leaves out the state without moments, which lies at +237."]}}